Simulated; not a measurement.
{"material": "amorphous Ta₆₈Sr₃₂ oxide", "family": "amorphous high-κ oxides", "design": {"base": "Ta", "second": "Sr", "second_percent": 32, "third": null, "third_percent": 0, "fourth": null, "fourth_percent": 0, "nitrogen": 0}, "nominal_atomic_percent": {"O": 66.89, "Sr": 10.6, "Ta": 22.52}, "method": "One cell of this glass, which learned potentials quenched from the melt and DFT then relaxed. One cell's values scatter about the glass's. Springs kept the hot anions from pairing. So fast a quench leaves more disorder than a real glass has, and the composition may really crystallise or unmix. VASP then calculated the cells in r²SCAN+rVV10 at one k-point, without spin. A cell counts as relaxed if no force is over 0.15 eV/Å. A learned potential proposes how the ions follow a strain or a field, and directions in which it slides are pinned. That can leave one cell's modulus a fifth too high. The moduli are Voigt's averages, an upper bound. Neighbours are counted within 1.32 times the cation's usual distance to its three nearest anions, and their means are over the cations. The mean bond length averages each kind of bond's median. The formation energy is from the elements' crystals and molecules, whose runs had their own cutoff and k-meshes, with no correction. The electrons' responses are plain r²SCAN's. The spectrum is of independent electrons on a finer mesh, with the empty bands raised by HSE06's shift. Tauc's line is fitted where α is 30,000 to 200,000 per cm, and no gap is given where it ends well below the cells' lowest transitions. The index is at 633 nm, from ε∞ in a finite field, with that spectrum's dispersion.", "check_against_measurements": {"summary": "Against measurements on dense films and bulk glasses of oxides and oxynitrides, this method's mean error, and its root-mean-square error in a change, were: density 1% low and 5% (45 cases); Young's modulus 18% low and 21% (29 cases); index 1% high and 3% (34 cases); dielectric constant κ 3% low and 37% (76 cases); Tauc gap 13% low and 23% (31 cases, and 1 with no value). Over amorphous materials of all sorts, they were 1% high and 2% for 50 bond lengths, and 1% high and 13% for 53 coordination numbers. No formation energy or thermal conductivity was compared.", "properties": {"density": {"bar": "met", "least_change_taken_as_resolved": "12%"}, "Young's modulus": {"bar": "missed, with an error in a change of 21% (23% among films), against a bar of 11% and 64% for predicting no change", "least_change_taken_as_resolved": "26%"}, "refractive index": {"bar": "missed, with an error in a change of 4.1% among films, against a bar of 3.5% and 19% for predicting no change", "least_change_taken_as_resolved": "7%"}, "dielectric constant κ": {"bar": "missed, with an error in a change of 37% (45% among films), against a bar of 15% and 90% for predicting no change", "least_change_taken_as_resolved": "57%"}, "Tauc gap": {"bar": "missed, with an error in a change of 23%, against a bar of 9% and 39% for predicting no change", "least_change_taken_as_resolved": "26%"}, "mean bond length": {"bar": "missed, with an error in a change of 2.7% among films, against a bar of 2% and 22% for predicting no change", "least_change_taken_as_resolved": "4%"}, "mean coordination number": {"bar": "missed, with an error in a change of 13% (15% among films), against a bar of 10% and 69% for predicting no change", "least_change_taken_as_resolved": "17%"}}}, "atoms_in_the_cell": {"O": 65, "Sr": 10, "Ta": 22}, "density_g_per_cm3": 6.974, "youngs_modulus_gpa": 73.963, "mean_coordination": 6.281, "mean_bond_length_angstrom": 2.229, "formation_energy_ev_per_atom": -3.188, "bulk_modulus_gpa": 71.15, "shear_modulus_gpa": 27.874, "failures": [], "structure_from_the_learned_potential": {"cubic_cell_side_angstrom": 11.241, "positions_angstrom": {"O": [[5.249, 2.859, 10.703], [3.873, 0.816, 0.699], [6.875, 9.623, 8.848], [8.749, 9.096, 10.962], [4.75, 10.406, 2.509], [9.234, 9.509, 4.16], [1.218, 0.632, 4.859], [10.943, 9.986, 6.251], [6.605, 1.072, 3.773], [2.434, 2.956, 10.172], [10.936, 9.061, 1.992], [0.061, 7.175, 3.816], [10.627, 10.019, 9.439], [10.349, 5.234, 9.266], [1.606, 9.924, 11.197], [0.898, 1.937, 7.899], [3.713, 1.412, 3.768], [7.893, 5.31, 7.998], [11.056, 1.949, 2.847], [10.269, 0.069, 0.562], [9.138, 6.735, 5.416], [3.627, 1.231, 8.439], [8.686, 2.598, 1.521], [7.671, 2.014, 10.193], [6.809, 6.264, 4.213], [1.771, 3.176, 4.313], [4.29, 9.629, 8.079], [3.321, 4.858, 0.544], [5.263, 8.347, 5.754], [3.6, 5.78, 6.253], [5.379, 6.274, 1.497], [6.59, 1.033, 1.111], [10.16, 5.354, 1.317], [1.942, 4.766, 8.31], [1.474, 6.414, 1.762], [6.061, 3.264, 7.872], [3.215, 3.073, 6.466], [6.596, 8.85, 3.542], [7.749, 9.005, 6.188], [9.144, 7.734, 8.368], [11.092, 3.124, 0.188], [7.45, 4.429, 10.686], [4.349, 9.64, 10.782], [8.823, 2.65, 7.826], [5.112, 2.964, 1.928], [7.08, 4.421, 2.127], [10.427, 4.402, 3.72], [10.956, 7.563, 0.001], [3.318, 7.221, 11.002], [8.894, 7.338, 2.53], [5.385, 7.22, 8.865], [3.592, 4.89, 3.074], [9.067, 0.849, 5.207], [10.203, 4.595, 6.455], [1.478, 5.41, 5.325], [5.82, 11.208, 6.453], [1.937, 11.024, 2.34], [5.224, 4.118, 4.782], [3.204, 9.57, 4.739], [3.3, 8.559, 2.025], [8.845, 10.926, 7.855], [2.517, 7.599, 8.332], [0.164, 6.789, 6.923], [2.216, 2.617, 1.719], [4.271, 7.006, 3.566]], "Sr": [[6.942, 2.088, 5.901], [8.756, 0.258, 2.536], [7.721, 6.552, 0.455], [5.945, 5.927, 6.654], [0.833, 9.492, 4.152], [1.029, 5.232, 10.677], [3.243, 0.226, 6.214], [5.517, 0.47, 9.877], [10.903, 2.343, 5.775], [10.246, 1.437, 9.644]], "Ta": [[9.23, 10.412, 6.018], [2.528, 2.668, 8.256], [5.703, 5.188, 3.155], [10.886, 7.092, 1.85], [3.172, 10.271, 0.994], [1.984, 6.207, 7.193], [10.923, 9.669, 0.095], [3.995, 8.197, 9.458], [10.313, 3.413, 1.794], [10.781, 5.723, 4.943], [3.163, 4.277, 4.904], [8.14, 7.932, 4.154], [5.23, 1.049, 2.613], [8.803, 9.377, 9.112], [9.685, 5.937, 7.79], [3.54, 3.018, 0.473], [6.836, 2.965, 0.634], [3.421, 6.562, 1.623], [1.726, 1.473, 3.263], [7.563, 3.493, 8.867], [5.968, 9.519, 7.081], [4.613, 8.819, 3.837]]}}, "structure_relaxed_by_dft": {"cubic_cell_side_angstrom": 11.198, "positions_angstrom": {"O": [[5.237, 2.865, 10.654], [3.884, 0.886, 0.744], [6.893, 9.565, 8.772], [8.751, 9.113, 10.89], [4.704, 10.389, 2.542], [9.091, 9.438, 4.065], [1.203, 0.657, 4.855], [10.888, 9.818, 6.142], [6.616, 1.032, 3.737], [2.427, 3.027, 10.16], [10.794, 9.073, 1.935], [11.172, 7.226, 3.747], [10.627, 10.022, 9.351], [10.324, 5.129, 9.194], [1.658, 9.934, 11.119], [0.892, 1.865, 7.916], [3.71, 1.504, 3.747], [7.898, 5.293, 7.893], [10.999, 1.979, 2.833], [10.298, 0.133, 0.514], [9.102, 6.685, 5.344], [3.606, 1.191, 8.504], [8.687, 2.575, 1.437], [7.674, 2.01, 10.09], [6.74, 6.133, 4.16], [1.718, 3.221, 4.36], [4.358, 9.427, 8.157], [3.382, 4.898, 0.597], [5.186, 8.229, 5.781], [3.667, 5.615, 6.314], [5.286, 6.379, 1.761], [6.57, 1.042, 1.081], [10.063, 5.35, 1.19], [1.872, 4.683, 8.216], [1.361, 6.309, 1.828], [6.052, 3.277, 7.777], [3.217, 2.97, 6.469], [6.446, 8.687, 3.533], [7.682, 8.917, 6.131], [9.166, 7.684, 8.322], [11.111, 3.142, 0.149], [7.433, 4.437, 10.543], [4.421, 9.613, 10.867], [8.82, 2.628, 7.707], [5.185, 3.034, 1.95], [7.141, 4.47, 1.933], [10.444, 4.463, 3.605], [11.012, 7.572, 11.163], [3.16, 7.25, 11.129], [8.751, 7.29, 2.408], [5.538, 7.102, 9.481], [3.637, 4.827, 3.089], [9.057, 0.798, 5.118], [10.228, 4.58, 6.364], [1.57, 5.496, 5.252], [5.732, 11.166, 6.429], [1.905, 11.058, 2.33], [5.255, 3.99, 4.764], [3.205, 9.667, 4.793], [3.215, 8.586, 2.08], [8.823, 10.875, 7.736], [2.662, 7.406, 8.426], [0.209, 6.775, 6.897], [2.201, 2.687, 1.731], [3.699, 7.053, 3.765]], "Sr": [[6.941, 2.01, 5.86], [8.772, 0.252, 2.47], [7.35, 6.667, 0.264], [6.0, 5.829, 6.527], [0.867, 9.485, 4.064], [1.061, 5.303, 10.608], [3.22, 0.327, 6.213], [5.533, 0.442, 9.862], [10.82, 2.293, 5.836], [10.227, 1.474, 9.612]], "Ta": [[9.183, 10.3, 5.909], [2.508, 2.634, 8.27], [5.716, 4.982, 3.054], [10.72, 7.087, 1.796], [3.161, 10.284, 1.044], [2.032, 6.176, 7.173], [10.935, 9.675, 0.052], [4.056, 8.107, 9.656], [10.29, 3.452, 1.727], [10.816, 5.731, 4.878], [3.212, 4.218, 4.937], [8.04, 7.822, 4.083], [5.22, 1.057, 2.596], [8.818, 9.348, 9.029], [9.709, 5.904, 7.724], [3.548, 3.051, 0.487], [6.871, 2.967, 0.56], [3.264, 6.534, 1.797], [1.687, 1.555, 3.273], [7.566, 3.499, 8.756], [5.933, 9.464, 7.036], [4.473, 8.741, 3.867]]}}, "run_times": ["melt and quench on the learned potential PET-MAD-S 1.6 (with VASP's single points, to correct its pressure), 4 runs (97 atoms): 5,603 to 6,103 s each on 4 vCPUs (AMD EPYC, Intel Xeon).", "r²SCAN+rVV10 relaxation in VASP, 6 runs (97 to 99 atoms): 353 to 2,079 s each on 16 vCPUs (AMD EPYC, Intel Xeon).", "r²SCAN response to a field in VASP, 4 runs (97 to 99 atoms): 1,076 to 1,367 s each on 16 vCPUs (AMD EPYC, Intel Xeon).", "r²SCAN+rVV10 force constants in VASP, 4 runs (97 to 99 atoms): 404 to 611 s each on 16 vCPUs (AMD EPYC, Intel Xeon).", "r²SCAN+rVV10 elastic constants in VASP, 6 runs (97 to 99 atoms): 719 to 1,554 s each on 16 vCPUs (AMD EPYC, Intel Xeon).", "HSE06 levels in VASP, 4 runs (97 to 99 atoms): 171 to 389 s each on 16 vCPUs (AMD EPYC, Intel Xeon).", "r²SCAN optical spectrum in VASP, 4 runs (97 to 99 atoms): 408 to 1,042 s each on 16 vCPUs (AMD EPYC, Intel Xeon).", "melt and quench on the learned potential PET-MAD-S 1.6, 2 runs (99 atoms): 3,950 to 7,600 s each on 4 vCPUs (AMD EPYC, Intel Xeon)."]}